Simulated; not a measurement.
{"formula": "Rb2LiAlF6", "space_group": "R-3m", "property": "effective masses", "method": {"name": "r²SCAN without spin–orbit coupling or phonons, as the bare bands' conductivity masses, averaged over each edge's carriers at 300 K", "program": "The DFT code and BoltzTraP2 26.3.1", "known_error": "We have no test on bands as narrow as its holes', whose masses depend strongly on the functional, and whose real carriers often hop as small polarons, while in our tests the electrons' masses of 12 semiconductors were 8% off HSE06's."}, "notes": ["A carrier's mass is the harmonic mean over directions.", "The distance to the next band is the least at one k-point, among the states within 0.1 eV of the edge.", "A density-of-states mass gives the effective density of states at 300 K, and can lie under the conductivity mass where a band isn't parabolic.", "The remaining notes are on the crystal's structure and ground state.", "The gap of a halide in r²SCAN is typically 25 to 35% too narrow, by our tests."], "values": {"electron_mass_mₑ": 0.53, "electron_masses_by_direction_mₑ": {"in the ab plane": 0.53, "along c": 0.52}, "electron_density_of_states_mass_mₑ": 0.52, "effective_density_of_conduction_states_at_300_K_per_cm3": 9.5e+18, "conduction_bottom_at": "Γ", "distance_to_the_next_conduction_band_eV": 1.75, "hole_mass_mₑ": 16, "hole_masses_by_direction_mₑ": {"in the ab plane": 12, "along c": 46}, "hole_density_of_states_mass_mₑ": 9.1, "effective_density_of_valence_states_at_300_K_per_cm3": 6.9e+20, "valence_top_at": "Γ", "distance_to_the_next_valence_band_eV": 0.04}, "structure": {"cell": {"a": 5.782, "c": 27.933}, "sites": [["Rb", "6c", 0, 0, 0.1276], ["Rb", "6c", 0, 0, 0.2823], ["Li", "6c", 0, 0, 0.4036], ["Al", "3a", 0, 0, 0], ["Al", "3b", 0, 0, 0.5], ["F", "18h", 0.1437, 0.8563, 0.4608], ["F", "18h", 0.1509, 0.8491, 0.0371]], "relaxed_in": "r²SCAN", "starting_structure": "a calculated one from the Open Quantum Materials Database"}, "ground_state": {"method": "r²SCAN", "program": "dft", "energy_above_hull_meV_per_atom": 0, "magnetic_order": "none"}, "run_times": {"this_property": ["r²SCAN single point with band energies (20 atoms, 32 k-points, bands at 28 k-points): 8 s on 4 vCPUs (AMD EPYC).", "r²SCAN single point with band energies, 4 runs (20 atoms, 32 k-points): from 5 s (bands at 62 k-points) to 12 s (bands at 320 k-points) on 16 vCPUs (AMD EPYC), summing to 38 s.", "BoltzTraP2, band interpolation and Boltzmann transport (20 atoms, 11 bands, 125 irreducible k-points): 5 s on 4 vCPUs (AMD EPYC).", "Together these used 11 vCPU-minutes."]}}